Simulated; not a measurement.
{"formula": "BiSbCl6", "space_group": "P1", "property": "band gap", "method": {"name": "HSE06, without phonons or spin–orbit coupling, but for the values that name the coupling", "program": "dft", "known_error": "In our tests on 56 compounds of Tl, Pb or Bi, HSE06 without spin–orbit coupling missed the measured gap by 0.5 eV on average, and was usually too wide."}, "notes": ["HSE06's band edges were sought on its k-mesh, at points where the ground state's bands lie at or near their edges, and where its own levels pointed to a narrower gap. So a place that symmetry doesn't fix is usually taken from those bands, and is only rough.", "The change that spin–orbit coupling makes to the gap is from HSE06 made self-consistent with it.", "In our tests on 16 gaps under 4 eV, HSE06 with the coupling was 0.2 eV narrower than measured on average, and it can be 1 eV narrower in an ionic crystal.", "Coordinates of k are in the reciprocal axes of the conventional cell."], "caution": "The crystal's structure or ground state is in some doubt; see the notes after the results.", "values": {"band_gap_eV": 3.44, "gap_type": "indirect", "valence_top_at": "zone-boundary point k = (0.5, −0.5, 0.5)", "conduction_bottom_at": "near k = (0.48, −0.19, 0.15)", "least_direct_gap_eV": 3.59, "least_direct_gap_at": "near k = (0.48, −0.3, 0.41)", "band_gap_with_spin_orbit_eV": 2.68, "least_direct_gap_with_spin_orbit_eV": 2.79}, "structure": {"cell": {"a": 5.525, "b": 5.758, "c": 8.477, "alpha": 108.88, "beta": 96.62, "gamma": 106.8}, "sites": [["Bi", "1a", 0, 0, 0], ["Sb", "1a", 0.9864, 1.0505, 0.506], ["Cl", "1a", 0.1258, 0.3788, 0.8963], ["Cl", "1a", 0.193, 0.3447, 0.3041], ["Cl", "1a", 0.5461, 1.0242, 0.9839], ["Cl", "1a", 0.411, 0.0333, 0.5504], ["Cl", "1a", 0.8416, 0.6981, 0.623], ["Cl", "1a", 0.8132, 0.7033, 0.2236]], "relaxed_in": "r²SCAN+rVV10", "starting_structure": "a calculated one from the Open Quantum Materials Database"}, "ground_state": {"method": "r²SCAN+rVV10", "program": "dft", "energy_above_hull_meV_per_atom": 47, "band_gap_eV": 2.92, "band_gap_with_spin_orbit_eV": 2.17, "magnetic_order": "none"}, "notes_on_the_results": {"notes": ["The remaining notes are on the crystal's structure and ground state.", "The crystal's relaxation moved far from the starting structure."]}, "run_times": {"this_property": ["HSE06 single point with band energies, 2 runs (8 atoms): 19 s (18 k-points, bands at 5 k-points) and 33 s (48 k-points, bands at 6 k-points) on 16 vCPUs (Intel Xeon).", "HSE06+SOC single point with band energies (8 atoms, 18 k-points, bands at 5 k-points): 92 s on 16 vCPUs (Intel Xeon).", "Together these used 38 vCPU-minutes."]}}